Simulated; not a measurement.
{"formula": "HfIn", "space_group": "P4/mmm", "property": "Bader charges", "method": {"name": "r²SCAN, with Bader's analysis of the density", "program": "our DFT code", "known_error": "In our tests on over 100 crystals, our DFT code's and VASP's mean charges of an element differed by 0.01 e in the median, and by about 0.3 e at most, in perchlorates, where our DFT code's match a calculation with all the electrons."}, "notes": ["A Bader charge is not an oxidation state: in a salt it's usually smaller, and in an alloy it also counts how the atoms share the space.", "Our own script averages the atoms' charges, and gives any maximum of the density on a bond between two like atoms of a non-metal or metalloid to those atoms.", "Electrons between the atoms, as in an electride, count as an atom's unless the density has a maximum there.", "The values leave out spin–orbit coupling."], "caution": "The crystal's structure or ground state is in some doubt; see the notes after the results.", "structure": {"cell": {"a": 3.1, "c": 4.442}, "sites": [["Hf", "1a", 0, 0, 0], ["In", "1d", 0.5, 0.5, 0.5]], "relaxed_in": "r²SCAN", "starting_structure": "a calculated one, made by putting other elements into a structure from the Materials Project or the Crystallography Open Database and relaxing it with the learned potential PET-OMat"}, "values": {"mean_charges_e": {"Hf": 0.79, "In": -0.79}, "mean_basin_volumes_Å3": {"Hf": 18.5, "In": 24.2}}, "ground_state": {"method": "r²SCAN", "program": "our DFT code", "energy_above_hull_meV_per_atom": 0, "magnetic_order": "none"}, "notes_on_the_results": {"notes": ["The remaining notes are on the crystal's structure and ground state.", "Learned potentials relaxed some other structures of this formula and put them higher, and DFT didn't calculate them, so one may still be lower."]}, "run_times": {"this_property": ["Our DFT code, r²SCAN single point with Bader charges (2 atoms, 4,840 k-points): 10 s on 4 vCPUs (AMD EPYC)."]}}